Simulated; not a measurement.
{"formula": "Pb4Fe3O8Br", "space_group": "P4/mmm", "property": "lattice thermal conductivity", "of": {"temperature_K": 300}, "method": {"name": "harmonic phonons by finite displacements in r²SCAN+U", "program": "Our DFT code for the forces and phonopy 4.13 for the interpolation, with our own scripts for the force constants and sums", "known_error": "In our tests of r²SCAN, 11 of 136 crystals with a measured structure had an imaginary mode, and in 7 crystals whose lowest mode was at 20i to 73i cm⁻¹, VASP's lay within 9 cm⁻¹ of it."}, "notes": ["The vibrations are calculated without spin–orbit coupling, which can shift them with such heavy atoms.", "The remaining notes are on the crystal's structure and ground state.", "In our tests on oxides, the gap in r²SCAN with a U missed measured ones by 0.5 eV on average, and was about as often too wide as too narrow.", "With spin–orbit coupling a gap in r²SCAN+U is usually too narrow, so it needn't be nearer the real one than the gap without.", "r²SCAN+U can choose the wrong magnetic order, or give one to a crystal that really has none."], "caution": "Some of these results are doubtful; see the notes after them.", "structure": {"cell": {"a": 3.933, "c": 15.661}, "sites": [["Pb", "2g", 0, 0, 0.1131], ["Pb", "2g", 0, 0, 0.3704], ["Fe", "1c", 0.5, 0.5, 0], ["Fe", "2h", 0.5, 0.5, 0.2499], ["O", "2f", 0, 0.5, 0], ["O", "2h", 0.5, 0.5, 0.1311], ["O", "4i", 0, 0.5, 0.2811], ["Br", "1d", 0.5, 0.5, 0.5]], "relaxed_in": "r²SCAN+U (U = 2.5 eV on Fe)", "starting_structure": "a calculated one from the Materials Cloud three-dimensional crystals database, as copied in the data set Massive Atomic Diversity"}, "values": {"conductivity_W_per_m_K": null}, "ground_state": {"method": "r²SCAN+U", "program": "our DFT code", "energy_above_hull_meV_per_atom": 22, "magnetic_order": "antiferromagnetic"}, "notes_on_the_results": {"notes": ["No conductivity was calculated, since the Boltzmann equation needs every phonon to be real.", "There are imaginary modes at 6 of the 6 wavevectors that were calculated. The lowest calculated mode is 187i cm⁻¹ at M. It has 100% of its kinetic energy on O, and moves the atoms mostly perpendicular to c. O moves furthest. So the crystal would distort at 0 K, unless zero-point motion prevents it. Heat can make such a structure stable, which harmonic phonons can't show.", "The remaining notes are on the crystal's structure and ground state.", "In rougher runs, whose k-points may differ, another magnetic order lies only 0.1 meV per Fe above the one that is given, and has a gap in r²SCAN+U that is about 0.3 eV narrower.", "The ground state's band edges weren't searched for again with spin–orbit coupling, so its gap with that may be too wide."]}, "run_times": {"this_property": ["Our DFT code, r²SCAN+U single point, 51 runs (spin-polarised): from 27 s (32 atoms, 64 k-points) to 3.7 min (64 atoms, 32 k-points) on 16 vCPUs (AMD EPYC), summing to 84 min.", "Our DFT code, PBEsol+U single point (32 atoms, 25 k-points, spin-polarised): 18 s on 4 vCPUs (AMD EPYC).", "Our DFT code, PBEsol+U relaxation, 2 runs (32 atoms, spin-polarised): 16 s (25 k-points, 8 steps) and 19 s (100 k-points, 2 steps) on 16 vCPUs (AMD EPYC).", "Our DFT code, PBEsol+U single point with band energies, 2 runs (32 atoms, 100 k-points, spin-polarised): 16 s (bands at 10 k-points) and 24 s (bands at 29 k-points) on 16 vCPUs (AMD EPYC).", "Our DFT code, PBEsol+U DFPT permittivity and Born charges with their ground state (32 atoms, 49 k-points, further k-points of its own for the field's response, spin-polarised): 2.0 min on 16 vCPUs (AMD EPYC).", "phonopy, phonon spectrum and thermal properties from given force constants (16 atoms): 4 s on 4 vCPUs (AMD EPYC).", "phonopy, phonon density of states from given force constants (16 atoms): 2 s on 4 vCPUs (AMD EPYC).", "Together these used 23 vCPU-hours."]}}